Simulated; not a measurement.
{"formula": "ZnMn3O6", "space_group": "P2_1/c", "property": "relaxed structure and formation energy", "method": {"name": "r²SCAN+U (U = 1.7 eV on Mn)", "program": "dft", "known_error": "On oxides and halides with a U in our tests, it missed measured formation enthalpies by 0.03 eV per atom and volumes by 1% on average. Its competing phases and elements may have used any of our builds. Put on one zero, their energies agreed within 0.13 meV per atom in nine of ten, but about one magnetic run in fifty ended in another state."}, "notes": ["A learned potential took the relaxation's first steps, and DFT finished it. No distortion of lower symmetry was looked for, except any that an order of spins or orbitals brings, so the crystal may be unstable against one.", "The hull is built from a list of measured and predicted phases of these elements, in the same method. Most of those were relaxed by a learned potential and then loosely by DFT, which in a few left the potential's cell as it was.", "The energies of the metals with a U, and of O₂, F₂ and Cl₂, each have a shift that is fitted to measured formation enthalpies.", "A label such as Mn1 counts that element's sites, in the structure's order.", "The formation energy is relative to hcp Zn, Mn's fitted energy and O₂'s fitted energy.", "Our list of phases has no other structure of this formula, so none was compared.", "Its gap is called direct or indirect in the zone of the magnetic cell, which is twice as large as the crystal's primitive cell and folds its bands.", "In our tests on oxides, the gap in r²SCAN with a U missed measured ones by 0.5 eV on average, and was about as often too wide as too narrow.", "r²SCAN+U can choose the wrong magnetic order, or give one to a crystal that really has none."], "caution": "Some of these results are doubtful; see the notes after them.", "structure": {"cell": {"a": 4.879, "b": 5.068, "c": 9.366, "beta": 119.34}, "sites": [["Zn", "2a", 0, 0, 0], ["Mn", "2d", 0.5, 0, 0.5], ["Mn", "4e", 0.2154, 0.047, 0.7044], ["O", "4e", 0.1429, 0.1399, 0.3023], ["O", "4e", 0.2256, 0.6868, 0.0449], ["O", "4e", 0.4339, 0.2703, 0.6237]], "relaxed_in": "r²SCAN+U (U = 1.7 eV on Mn)", "before_relaxation": {"source": "a calculated one from the Alexandria database", "space_group": "P2_1/c", "cell": {"a": 5.019, "b": 5.068, "c": 9.775, "beta": 119.23}, "sites": [["Zn", "2a", 0, 0, 0], ["Mn", "2d", 0.5, 0, 0.5], ["Mn", "4e", 0.2026, 0.0122, 0.6999], ["O", "4e", 0.1534, 0.216, 0.3329], ["O", "4e", 0.194, 0.6862, 0.0153], ["O", "4e", 0.4681, 0.2364, 0.6542]]}}, "values": {"formation_energy_eV_per_atom": -1.84, "energy_above_hull_meV_per_atom": 90, "band_gap_eV": 1.14, "gap_is_direct": false, "least_direct_gap_eV": 1.16, "density_g_per_cm3": 5.37, "volume_Å3_per_atom": 10.09, "magnetic_order": "antiferromagnetic", "kind_of_order_is_decided_in_this_method": true, "net_moment_μB_per_formula_unit": 0.0, "dimensions_of_bonding": 3, "is_polar": false, "nearest_neighbours_Å": {"Mn–O": 1.85, "Zn–O": 1.86}, "neighbours": {"Zn": "6 O (2 at 1.86, 2 at 2.19 and 2 at 2.66 Å, the nearest two 180° apart) [2 more O at 2.92 Å]", "Mn1": "6 O (2 at 1.85, 2 at 1.92 and 2 at 1.95 Å) [MnO₆ octahedron, angles 83 to 97°]", "Mn2": "6 O at 1.93 to 2.38 Å [MnO₆ octahedron, uneven bonds, angles 75 to 116°; 1 more O at 2.91 Å]", "O1": "3 Mn (2 at 1.95 and 1 at 1.96 Å) and 1 Zn at 2.66 Å", "O2": "3 Mn (1 at 1.85, 1 at 1.93 and 1 at 2.38 Å) and 1 Zn at 1.86 Å", "O3": "3 Mn (1 at 1.92, 1 at 1.94 and 1 at 2.19 Å, the nearest two 96° apart) and 1 Zn at 2.19 Å"}, "shortest_distances_of_other_pairs_Å": {"Zn–Mn": 2.84, "Mn–Mn": 2.87}, "lowest_mixture_of_other_formulas": [{"formula": "ZnMn2O4", "space_group": "I4_1/amd", "share_of_atoms": 0.35, "formation_energy_eV_per_atom": -1.969, "structure_is_from": "the Materials Project"}, {"formula": "Mn5O8", "space_group": "C2/m", "share_of_atoms": 0.325, "formation_energy_eV_per_atom": -1.976, "structure_is_from": "the Materials Project"}, {"formula": "Zn2Mn3O8", "space_group": "Pmn2_1", "share_of_atoms": 0.325, "formation_energy_eV_per_atom": -1.84, "structure_is_by_analogy": true}], "energy_above_that_mixture_meV_per_atom": 90}, "notes_on_the_results": {"notes": ["The crystal's relaxation moved far from the starting structure.", "Through its 6 O, Zn shares faces with 2 Mn, and corners with 12 Mn. Through its 6 O, Mn1 shares edges with 4 Mn, and corners with 6 Zn and 4 Mn (Mn–O–Mn 117 to 127°). Through its 6 O, Mn2 shares a face with 1 Zn, edges with 3 Mn, and corners with 3 Zn and 6 Mn (Mn–O–Mn 117 to 138°).", "Occupations of the d shells' natural orbitals, out of 1 for each spin, with U = 1.7 eV on Mn: Mn1, majority 0.99 × 3, 0.52, 0.48 and minority 0.32, 0.30, 0.13 × 2, 0.11; Mn2, majority 0.99 × 3, 0.98, 0.47 and minority 0.24, 0.13, 0.08, 0.07 × 2.", "The electrons with a U may settle in several states, and this is the lowest that a search found in this cell."]}, "run_times": {"relaxation_and_ground_state": ["The learned potential PET-OMat, first guess at the structure, which DFT may not use (20 atoms): 14 s on 4 vCPUs (AMD EPYC).", "r²SCAN+U single point, 13 runs (spin-polarised): from 18 s (20 atoms, 48 k-points) to 31 s (20 atoms, 60 k-points, light settings) on 4 vCPUs (AMD EPYC), summing to 5.2 min.", "r²SCAN+U single point, 31 runs (spin-polarised): from 9 s (20 atoms, 72 k-points, light settings) to 41 s (80 atoms, 16 k-points, light settings) on 16 vCPUs (AMD EPYC), summing to 8.0 min.", "r²SCAN+U search for the lowest filling of the orbitals, 2 runs (spin-polarised, light settings): 20 s (20 atoms, 12 k-points) and 21 s (40 atoms, 9 k-points) on 4 vCPUs (AMD EPYC).", "r²SCAN+U relaxation, 4 runs (spin-polarised): from 27 s (20 atoms, 90 k-points, 8 steps) to 62 s (40 atoms, 48 k-points, 11 steps) on 16 vCPUs (AMD EPYC), summing to 2.6 min.", "r²SCAN+U single point with band energies, 3 runs (40 atoms, 112 k-points, spin-polarised): from 44 s (bands at 30 k-points) to 79 s (bands at 69 k-points) on 16 vCPUs (AMD EPYC), summing to 3.1 min.", "Together these used 4.1 vCPU-hours."]}}